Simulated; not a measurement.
{"formula": "BaInGe2S6", "space_group": "C2/c", "property": "band gap", "method": {"name": "HSE06, without phonons or spin–orbit coupling, but for the values that name the coupling", "program": "dft", "known_error": "In our tests HSE06 closed several narrow gaps, of up to 0.3 eV, and an optical one of 0.75 eV. A zero can also be false where the real crystal has a lower symmetry."}, "notes": ["The calculation keeps the crystal's symmetry, so it could miss a gap that needs orbitals or charges to order, or atoms to pair."], "structure": {"cell": {"a": 12.313, "b": 11.457, "c": 7.317, "beta": 108.5}, "sites": [["Ba", "4e", 0, 0.1835, 0.25], ["In", "4e", 0, 0.6031, 0.25], ["Ge", "8f", 0.2048, 0.0944, 0.7709], ["S", "8f", 0.1035, 0.4167, 0.1306], ["S", "8f", 0.1358, 0.0265, 0.0079], ["S", "8f", 0.1572, 0.2785, 0.6692]], "relaxed_in": "r²SCAN+rVV10", "starting_structure": "a calculated one from the Alexandria database"}, "values": {"band_gap_eV": 0.0, "band_gap_with_spin_orbit_eV": 0.0}, "ground_state": {"method": "r²SCAN+rVV10", "program": "dft", "energy_above_hull_meV_per_atom": 98, "band_gap_eV": 0.0, "magnetic_order": "none"}, "notes_on_the_results": {"notes": ["When HSE06 is made self-consistent with spin–orbit coupling, there is still no gap."]}, "run_times": {"this_property": ["HSE06 single point with band energies (20 atoms, 36 k-points, bands at 8 k-points): 29 s on 32 vCPUs (AMD EPYC).", "r²SCAN+SOC single point with band energies (20 atoms, 60 k-points, with a search for the band edges over many further k-points): 62 s on 16 vCPUs (AMD EPYC).", "HSE06+SOC single point with band energies (20 atoms, 36 k-points, bands at 3 k-points): 6.8 min on 16 vCPUs (Intel Xeon).", "r²SCAN single point (20 atoms, 24 k-points): 14 s on 4 vCPUs (Intel Xeon).", "r²SCAN single point (20 atoms, 196 k-points): 13 s on 16 vCPUs (AMD EPYC).", "r²SCAN single point with band energies (20 atoms, 96 k-points, bands at 152 k-points): 28 s on 16 vCPUs (AMD EPYC).", "Together these used 2.6 vCPU-hours."]}}